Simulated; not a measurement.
{"formula": "Fe5Si3", "space_group": "P6_3/mcm", "property": "core-level shift in X-ray photoemission", "of": {"line": "Fe 2p", "reference": "LaFePO, in space group 129"}, "method": {"name": "r²SCAN without spin–orbit coupling, with a core electron lifted to the Fermi level on one atom in a supercell of 64 atoms, and the valence electrons relaxed (ΔSCF). Our own script subtracts the reference crystal's result", "program": "VASP 6.6.1", "known_error": "Our only tests on magnets were ten lines of Fe, Co, Ni, NiO, Co₃Sn₂S₂, CuBi₂O₄ and VN (to which r²SCAN gives moments), of which divalent Cu's lay 1.5 eV below the measured one, and the others from 0.7 below to 0.4 above, while in ionic oxides without moments most lines were about 1 eV too high."}, "notes": ["The sites of Fe are numbered as the structure lists them, and a value without a site is the mean over its atoms.", "A positive shift is a higher binding energy than the reference's. The initial-state part is from the level's depth in the ground state, and the screening part is positive where the hole is screened less well than in the reference. Satellites, vibrations and surfaces are left out.", "The level's depth is from the crystal's own cell, and the screening part from two runs of the supercell with the same settings, with the hole and without. There the hole's atom is a species of its own, and the others may have softer PAW files.", "The reference was calculated at its structure as relaxed in r²SCAN.", "The remaining notes are on the crystal's structure and ground state.", "r²SCAN puts the magnetic metals Cr, Fe and Co too low in energy beside many of their compounds, so one that has been made can seem unstable, most of all where that element is among its competing phases.", "r²SCAN can give a metal moments that are too large, or that the real one lacks, and can choose the wrong order."], "caution": "The crystal's structure or ground state is in some doubt; see the notes after the results.", "structure": {"cell": {"a": 6.72, "c": 4.67}, "sites": [["Fe", "4d", "1/3", "2/3", 0], ["Fe", "6g", 0.2345, 0, 0.25], ["Si", "6g", 0.6012, 0, 0.25]], "relaxed_in": "r²SCAN", "starting_structure": "a measured one from the Crystallography Open Database"}, "values": {"binding_energy_from_the_fermi_level_eV": 707.12, "binding_energy_shift_eV": 0.32, "initial_state_part_eV": 0.26, "screening_part_eV": 0.06, "binding_energy_from_the_fermi_level_by_site_eV": {"Fe1": 707.18, "Fe2": 707.08}, "binding_energy_shift_by_site_eV": {"Fe1": 0.38, "Fe2": 0.28}, "initial_state_part_by_site_eV": {"Fe1": 0.24, "Fe2": 0.28}, "screening_part_by_site_eV": {"Fe1": 0.14, "Fe2": 0.0}, "counted_from": "the Fermi level", "reference_counted_from": "the Fermi level"}, "ground_state": {"method": "r²SCAN", "program": "our DFT code", "energy_above_hull_meV_per_atom": 6, "magnetic_order": "antiferromagnetic"}, "notes_on_the_results": {"notes": ["The spins were started in the crystal's antiferromagnetic order. The reference, LaFePO, is calculated with no moments allowed, so any shift includes what the moments themselves do. The calculated moment on Fe, if it is real, would split the line into a multiplet. That is left out, since the level is averaged over both spins, so a spectrum's tallest peak may lie elsewhere. The hole changes its atom's valence moment from 1.7 to 0.9 μB at Fe1 and from 2.5 to 1.4 μB at Fe2. A real line then has satellites, and this is the energy of its best screened part.", "The remaining notes are on the crystal's structure and ground state.", "In its magnetic order, a distortion strains the crystal by up to 1.2% and shifts atoms by up to 0.09 Å, which is averaged out in the structure that is given."]}, "run_times": {"this_property": ["VASP, r²SCAN ground state with its core levels, 2 runs: 13 min (8 atoms, 648 k-points) and 68 min (32 atoms, 240 k-points, spin-polarised) on 16 vCPUs (AMD EPYC).", "VASP, r²SCAN ΔSCF core-level binding energy from a ground state and a core-hole run, 3 runs (64 atoms): from 51 min (3×3×3 k-mesh) to 58 min (45 k-points, spin-polarised) on 16 vCPUs, summing to 2.8 h.", "Together these used 66 vCPU-hours.", "Its runs, timed or not, include those on its reference."]}}